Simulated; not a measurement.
{"formula": "Na3Cd4F12", "space_group": "Im-3", "property": "orbital make-up of the electronic states", "method": {"name": "r²SCAN, with Löwdin's projections of the states", "program": "our DFT code", "known_error": "In our tests on 61 crystals, our DFT code and VASP agreed within 0.05 eV on a centre and 1 point on a share nine times in ten, but another choice of orbitals often changes a share by 10 to 60% of itself, and typically moves a centre by 0.1 eV, or by 0.3 for an early metal's d and 0.7 for a metal's p."}, "notes": ["Our DFT code projects the states on free atoms' orbitals, made orthogonal by Löwdin's method, and our own script averages over energy, so counts and shares are approximate.", "A shell's centre is the mean energy of the middle 80% of its filled states, over all its element's atoms, and its marks are the means around their 10% and 90% points. Its count includes its share of the bonds, so a formally empty shell has one too.", "What a shell has below the lowest energy that is counted, as in the 2s bands of N, O and F, is left out, so its count can be short.", "In our tests against measurement (in arXiv:1505.05245 and arXiv:2007.11150), r²SCAN put the d states of Zn and Cd 1.6 to 3.2 eV too high.", "Energies are from the Fermi level, and states are counted down to −12 eV, or −17 for Cd 4d. A shell may have gaps between its marks, so its centre is a mean and needn't be a level. Weight in a distant band can pull a mark far out, and the centre too.", "Densities of states are of both spins, and are converged to about 5%, except beside narrow peaks and in dips. Those at the Fermi level are averaged over about 0.1 eV, so beside a steep edge they take in its tail.", "The rest of the states lies in shells that aren't named, such as most elements' outer s, or in no orbital, as between the atoms. Most metals' empty p shells aren't projected on, so their neighbours' counts and shares take in part of that weight."], "caution": "The crystal's structure or ground state is in some doubt; see the notes after the results.", "structure": {"cell": {"a": 8.317}, "sites": [["Na", "6b", 0, 0.5, 0.5], ["Cd", "8c", 0.25, 0.25, 0.25], ["F", "24g", 0, 0.1985, 0.3144]], "relaxed_in": "r²SCAN", "starting_structure": "a calculated one from the Alexandria database"}, "values": {"filled_shells": {"Cd 4d": {"electrons_per_atom": 9.9, "centre_eV": -5.11, "lower_mark_eV": -5.9, "upper_mark_eV": -2.5}, "F 2p": {"electrons_per_atom": 5.7, "centre_eV": -1.82, "lower_mark_eV": -4.2, "upper_mark_eV": -0.8}}, "states_at_the_fermi_level_per_eV_per_atom": 0.4, "mean_states_per_eV_per_atom_in_ranges_from_the_fermi_level": {"−1.5 to 0 eV": 1.08, "−0.3 to 0 eV": 0.43, "0 to 0.3 eV": 0.17, "0 to 1.5 eV": 0.035}, "shares_at_the_fermi_level_percent": {"F 2p": 74, "Cd 4d": 25, "the rest": 1}, "states_at_the_fermi_level_per_eV_per_atom_of_its_element": {"Cd 4d": 0.47, "F 2p": 0.47}}, "ground_state": {"method": "r²SCAN", "program": "our DFT code", "energy_above_hull_meV_per_atom": 47, "magnetic_order": "none"}, "notes_on_the_results": {"notes": ["Within 1.5 eV of the Fermi level the density of states, per eV and atom and averaged over about 0.1 eV, is highest (2.32) at −1.25 eV. It stays above half of that from −2.12 to −0.88 eV, which reaches beyond those 1.5 eV. Within 1.5 eV of the Fermi level it is lowest (0.000) at the upper end of that range.", "The remaining notes are on the crystal's structure and ground state.", "By the formula's charges, its anions' p bands have holes, which r²SCAN tends to spread too far. A real crystal would probably trap those, on single anions or between two, and so have a gap."]}, "run_times": {"this_property": ["Our DFT code, r²SCAN single point with density of states (19 atoms, 6×6×6 k-mesh, 11×11×11 k-mesh for the density of states): 19 s on 16 vCPUs (Intel Xeon)."]}}